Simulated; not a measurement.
{"formula": "AgVF5", "space_group": "C2/c", "property": "orbital make-up of the electronic states", "method": {"name": "r²SCAN+U (U = 1 eV on V), with Löwdin's projections of the states", "program": "our DFT code", "known_error": "In our tests on eleven compounds of Cr to Ni, VASP's U, which acts on other orbitals than our DFT code's, gave the d states 1 to 9 points more of the valence edge, in one made the lowest empty state another band's, and moved the d states' centre up by up to 0.4 eV and the anion's p down by up to 0.6 in the five where those were compared, while another choice of orbitals often changes a share by 10 to 60% of itself."}, "notes": ["Our DFT code projects the states on free atoms' orbitals, made orthogonal by Löwdin's method, and our own script averages over energy, so counts and shares are approximate.", "A shell's centre is the mean energy of the middle 80% of its filled states, over all its element's atoms, and its marks are the means around their 10% and 90% points. Its count includes its share of the bonds, so a formally empty shell has one too.", "What a shell has below the lowest energy that is counted, as in the 2s bands of N, O and F, is left out, so its count can be short.", "Energies are from the valence-band top, and states are counted down to −12 eV. A shell may have gaps between its marks, so its centre is a mean and needn't be a level. Weight in a distant band can pull a mark far out, and the centre too.", "The U lowers the filled states of the shell that it acts on and raises the empty ones, so these figures depend on its size.", "The shares of the highest filled and the lowest empty state are means over any states that are degenerate with them. Those within 0.3 eV can differ, since a flatter band nearby can outweigh that state.", "The rest of the states lies in shells that aren't named, such as most elements' outer s, or in no orbital, as between the atoms. Most metals' empty p shells aren't projected on, so their neighbours' counts and shares take in part of that weight.", "The remaining notes are on the crystal's structure and ground state.", "In our tests on five chlorides and bromides, the gap in r²SCAN with a U was up to 1.5 eV too narrow. We have tested no fluoride, whose gap may be several eV too narrow.", "r²SCAN+U can choose the wrong magnetic order, or give one to a crystal that really has none.", "A U can give moments to a compound with one d electron that really has none, as it does the metal SrVO₃, and VO₂, whose ions really pair."], "caution": "The crystal's structure or ground state is in some doubt; see the notes after the results.", "values": {"filled_shells": {"Ag 4d": {"electrons_per_atom": 9.9, "centre_eV": -0.81, "lower_mark_eV": -2.1, "upper_mark_eV": -0.3}, "V 3d": {"electrons_per_atom": 2.7, "centre_eV": -4.45, "lower_mark_eV": -6.8, "upper_mark_eV": -0.6}, "F 2p": {"electrons_per_atom": 5.5, "centre_eV": -4.64, "lower_mark_eV": -6.4, "upper_mark_eV": -3.2}}, "shares_within_0.3_eV_of_the_valence_band_top_percent": {"Ag 4d": 65, "F 2p": 20, "V 3d": 13, "the rest": 1}, "shares_within_0.3_eV_of_the_conduction_band_bottom_percent": {"V 3d": 79, "F 2p": 19, "Ag 4d": 1, "the rest": 2}, "shares_of_the_highest_filled_state_percent": {"Ag 4d": 57, "F 2p": 24, "V 3d": 18, "the rest": 1}, "shares_of_the_lowest_empty_state_percent": {"V 3d": 80, "F 2p": 18, "the rest": 2}}, "structure": {"cell": {"a": 8.879, "b": 6.523, "c": 7.658, "beta": 112.25}, "sites": [["Ag", "4e", 0, 0.4799, 0.25], ["V", "4a", 0, 0, 0], ["F", "4e", 0, 0.0391, 0.25], ["F", "8f", 0.0529, 0.2764, 0.0018], ["F", "8f", 0.2089, 0.0678, 0.5999]], "relaxed_in": "r²SCAN+U (U = 1 eV on V)", "starting_structure": "a calculated one from the Alexandria database"}, "ground_state": {"method": "r²SCAN+U", "program": "our DFT code", "energy_above_hull_meV_per_atom": 0, "magnetic_order": "antiferromagnetic", "kind_of_order_is_decided_in_this_method": false}, "notes_on_the_results": {"notes": ["The remaining notes are on the crystal's structure and ground state.", "The magnetic order is undecided, since the lowest states are too close to rank with confidence.", "The gap depends on the order: in r²SCAN+U and on the same k-points, another state, with a net moment of 1.0 μB per formula unit, has a gap that is 0.19 eV narrower.", "The electrons with a U may settle in several states, and this is the lowest that a search found in this cell."]}, "run_times": {"this_property": ["Our DFT code, r²SCAN+U single point with density of states (14 atoms, 144 k-points, 968-point k-mesh for the density of states, spin-polarised): 2.6 min on 16 vCPUs (Intel Xeon)."]}}